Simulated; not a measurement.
{"formula": "Bi12VO20", "space_group": "I23", "property": "band gap", "method": {"name": "HSE06, without phonons or spin–orbit coupling", "program": "dft", "known_error": "In our tests HSE06 closed several narrow gaps, of up to 0.3 eV, and an optical one of 0.75 eV. A zero can also be false where the real crystal has a lower symmetry."}, "notes": ["No moments were allowed, so a gap that needs them would be missed.", "The calculation keeps the crystal's symmetry, so it could miss a gap that needs orbitals or charges to order, or atoms to pair."], "caution": "The crystal's structure or ground state is in some doubt; see the notes after the results.", "structure": {"cell": {"a": 10.256}, "sites": [["Bi", "24f", 0.0222, 0.1765, 0.6764], ["V", "2a", 0, 0, 0], ["O", "8c", 0.0971, 0.0971, 0.0971], ["O", "8c", 0.3022, 0.3022, 0.3022], ["O", "24f", 0.0091, 0.3667, 0.2524]], "relaxed_in": "r²SCAN+U (U = 1 eV on V)", "starting_structure": "a guess, made by putting other elements into another crystal's structure, and relaxing or resizing it with learned potentials"}, "values": {"band_gap_eV": 0.0, "band_gap_with_spin_orbit_eV": null}, "ground_state": {"method": "r²SCAN+U", "program": "dft", "energy_above_hull_meV_per_atom": 15, "band_gap_eV": 0.0, "band_gap_with_spin_orbit_eV": 0.0, "magnetic_order": "none"}, "notes_on_the_results": {"notes": ["HSE06 with spin–orbit coupling wasn't run.", "The remaining notes are on the crystal's structure and ground state.", "Another structure of this formula, one built by analogy with a form of Bi₁₂ZnO₂₀, in space group I222, which starts out like the crystal and relaxes to a lower minimum, lies 7 meV per atom below the crystal.", "The ground state's Fermi level lies about 0.3 eV above a gap of about 2.9 eV, with 1 electron between them for every 33 atoms. A functional without exact exchange, or a high symmetry, can spread out a carrier that the real crystal traps.", "The crystal comes out as a metal with its U, which suits insulators: a U favours moments, and an order of charges or orbitals that would open a gap can be missed.", "Spin–orbit coupling takes the ground state's density of states at the Fermi level from 0.22 to 0.16 per eV per atom."]}, "run_times": {"this_property": ["HSE06 single point, 2 runs (33 atoms, 3×3×3 k-mesh): 73 to 78 s each on 16 vCPUs (AMD EPYC)."]}}